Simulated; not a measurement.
{"material": "amorphous Ta₅₂Bi₃₅Ge₁₃ oxide", "nominal_atomic_percent": {"Bi": 11.35, "Ge": 4.21, "O": 67.59, "Ta": 16.86}, "how_its_cells_were_made": "The learned potential PET-MAD-S 1.6 cooled 6 melts of about 99 atoms (starting temperature 4000 to 4500 K) at 88 to 99 K/ps, with its pressure corrected to DFT's, to 45% of their starting temperature, and then to 300 K in a few ps. VASP, in r²SCAN+rVV10 without spin, then relaxed each glass's atoms and volume at 0 K. Springs kept the hot anions from pairing. So fast a quench leaves more disorder than a real glass has, and the composition may really crystallise or unmix.", "cell": "Number 5 of 6. One cell's values scatter about the glass's.", "atoms_in_the_cell": {"Bi": 11, "Ge": 4, "O": 67, "Ta": 17}, "structure": {"method": "A learned potential's quench, last relaxed in r²SCAN+rVV10 by our DFT code.", "cubic_cell_side_angstrom": 11.353, "positions_angstrom": {"Bi": [[7.92, 1.83, 9.05], [5.02, 7.42, 0.13], [7.76, 2.01, 5.28], [10.69, 7.56, 9.98], [2.35, 9.11, 3.36], [9.75, 3.97, 11.08], [2.41, 0.62, 5.36], [10.85, 1.88, 3.15], [7.34, 4.87, 2.85], [0.08, 11.18, 9.19], [5.44, 1.85, 1.16]], "Ge": [[8.33, 8.39, 5.05], [7.92, 9.46, 10.99], [4.95, 3.19, 7.53], [10.65, 9.94, 1.17]], "O": [[6.26, 11.27, 7.06], [7.41, 10.67, 9.74], [9.48, 6.21, 8.56], [4.57, 10.97, 9.64], [2.65, 5.31, 4.87], [3.83, 0.55, 0.88], [3.24, 2.46, 10.22], [6.64, 0.18, 4.54], [4.67, 9.45, 7.13], [6.29, 9.35, 3.63], [1.2, 6.83, 6.97], [0.43, 4.3, 6.28], [4.96, 4.2, 8.98], [4.65, 4.35, 0.14], [11.27, 0.17, 1.43], [8.68, 1.01, 3.25], [7.67, 4.13, 0.71], [1.61, 4.38, 11.27], [5.76, 3.28, 3.41], [1.95, 11.31, 3.32], [9.34, 3.49, 7.5], [6.26, 6.45, 1.86], [8.86, 9.63, 3.93], [5.29, 5.65, 4.18], [1.05, 6.09, 1.9], [9.32, 1.12, 6.45], [1.67, 2.15, 1.85], [9.14, 5.48, 5.85], [0.18, 1.89, 8.18], [6.59, 0.13, 1.56], [11.1, 8.82, 2.46], [2.14, 9.74, 1.32], [0.48, 1.6, 5.27], [5.86, 8.31, 8.87], [4.09, 4.07, 6.29], [10.01, 6.93, 0.69], [6.49, 8.94, 0.41], [8.84, 10.07, 1.12], [6.45, 6.22, 10.45], [7.08, 8.86, 6.25], [6.61, 2.97, 7.06], [0.01, 9.07, 8.15], [9.74, 3.22, 4.7], [11.18, 9.49, 10.93], [4.17, 8.01, 2.52], [4.04, 1.69, 7.76], [1.06, 9.57, 5.48], [3.42, 2.27, 4.42], [6.71, 6.12, 7.19], [4.98, 7.97, 5.28], [3.81, 6.53, 7.31], [3.96, 10.35, 4.62], [8.83, 8.46, 9.93], [11.34, 6.83, 4.48], [2.33, 4.33, 8.34], [6.32, 2.24, 10.49], [3.21, 4.29, 2.49], [1.95, 11.31, 8.16], [7.6, 7.12, 4.09], [9.7, 5.52, 3.06], [9.42, 2.02, 10.52], [7.73, 4.12, 9.24], [10.78, 3.46, 1.43], [9.66, 8.18, 6.13], [0.59, 4.03, 3.58], [1.66, 0.37, 10.64], [3.35, 6.33, 10.15]], "Ta": [[8.39, 5.18, 7.59], [3.17, 0.87, 9.3], [10.7, 5.03, 4.78], [7.63, 10.83, 2.96], [10.83, 6.89, 2.34], [5.63, 7.4, 3.49], [2.34, 5.34, 6.7], [5.6, 10.07, 5.43], [5.38, 7.46, 7.15], [1.45, 4.06, 1.81], [0.16, 8.33, 6.43], [2.03, 0.26, 1.27], [4.09, 3.99, 4.16], [3.12, 4.53, 10.09], [10.74, 2.42, 6.65], [5.89, 10.21, 8.57], [6.31, 4.39, 10.59]]}}, "density": {"method": "The volume that VASP's r²SCAN+rVV10 gave after the learned potential's quench.", "known_error": "It was 4% from the measured density (root mean square) in 45 oxide glasses and dense films.", "g_per_cm3": 7.65}, "thermal_conductivity": {"method": "Calculated by the harmonic theory of Allen and Feldman, in r²SCAN+rVV10 without spin, by our plane-wave PAW DFT code. That relaxed the cell's atoms again at its volume, to 0.003 eV/Å, and found its force constants by perturbation theory, at 500 eV and Γ. They were interpolated to 4×4×4 wavevectors, with the long-ranged forces of the Born charges. A mode's diffusivity sums its couplings to the others by the heat flux, and we gave that sum's delta function a Gaussian's standard deviation of 1 meV, which is four spacings of the lower half of the modes. The modes have Bose–Einstein statistics, and the structure is frozen at every temperature. Anharmonicity, the long free paths of sound waves, any electrons' heat and a film's interfaces are left out.", "known_error": "It usually reads low, and it failed its check on films. For about 55 bulk oxide glasses at room temperature, it gave a median 0.8 of the measured value, and 0.65 to 1.1 for eight in ten. About a quarter of those were measured as diffusivities, which we multiplied by our own heat capacities. For 19 oxide and nitride films the median was 0.8 too, but that range was 0.5 to 1.6, and it predicted the changes between one laboratory's films no better than assuming none. In–Zn and In–Ga–Zn oxides read 0.45 to 0.75, and no oxide of Hf or Zr could be checked. Other temperatures are nearly unchecked, and the cold values can be much lower still, as Si₃N₄'s was at 100 K.", "cautions": ["Some of these results are doubtful; see the notes after them."], "at_300_k_w_per_m_k": 0.595, "along_x_y_and_z_at_300_k_w_per_m_k": [0.598, 0.563, 0.623], "by_temperature_w_per_m_k": {"100 K": 0.324, "150 K": 0.424, "200 K": 0.498, "250 K": 0.553, "300 K": 0.595, "400 K": 0.649, "500 K": 0.681, "600 K": 0.7}, "notes_on_the_results": {"cautions": ["In this cell, some interpolated modes away from Γ are imaginary, and are left out."]}}, "dielectric_response": {"method": "Perturbation theory in r²SCAN+rVV10 by our DFT code, on a shifted 2×2×2 mesh, with the ions' part from the harmonic modes at Γ. One soft mode can dominate that part in a cell.", "known_error": "These weren't themselves checked against measurements. In 356 oxide cells both constants were a median 2% above those of a method in VASP, whose static constant erred by about 25% against measured oxides. That one was 1.6 to 1.8 times too high for five of nine films with much La or Zr, and only 0.4 to 0.6 of the four highest measured constants, those of Nb₂O₅, SrTa₂O₆, LaLuO₃ and a bismuth borate.", "electronic_dielectric_constant": 4.45, "static_dielectric_constant": 24.4, "mean_born_charges_e": {"Bi": 4.33, "Ge": 3.79, "O": -2.47, "Ta": 6.05}}, "run_times": ["r²SCAN+rVV10 relaxation, perturbation theory with a field and Allen–Feldman sums in our DFT code (99 atoms): 696 s on 16 vCPUs (AMD EPYC)."]}